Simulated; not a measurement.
{"formula": "La2CuSbS5", "space_group": "Ima2", "property": "point defect", "of": {"defect": "S vacancy", "site": ["S", "4b", 0.25, 0.5111, 0.4994]}, "method": {"name": "r²SCAN supercell at one k-point, searched from several starting structures in PBEsol, corrected for its size, and set against HSE06's band edges", "program": "VASP 6.6.1, with our DFT code for the band edges and the permittivity, and pydefect 0.10.1 for the correction", "known_error": "Seven anion vacancies' levels were 0.6 eV from measured ones on average; formation energies were 0.5 eV off for Schottky and Frenkel pairs, nearly all in halides, and a like calculation of neutral oxygen vacancies was 0.8 eV off."}, "notes": ["Charges from +2 to 0 were calculated, in a supercell of 72 atoms whose images lie 10.8 Å apart. There, at one mean-value k-point, away from Γ, VASP relaxed nine defect structures with PBEsol, and then, with r²SCAN, the best at each charge that the defect held. A relaxation stops, often at its first step in the second functional, once it is predicted to gain under 4 meV more in the first or 8 meV in the second, and that gain is counted. One that runs out of steps may have up to 50 meV left. The size correction (after Kumagai and Oba) uses a static permittivity of 28 to 190 by axis. Of three sites it is on the one that is lowest at a charge of +2, by 0.08 and 0.57 eV in PBEsol. Its other charges were started only there, and on another site its levels may differ.", "The band edges are HSE06's, by our DFT code, 2.4 eV apart. Aligned by the mean electrostatic potential, HSE06's valence-band top lies 0.48 eV below r²SCAN's, and its conduction-band bottom 0.16 eV above r²SCAN's, whose gap is 1.76 eV with the supercell's settings. These values leave out spin–orbit coupling, which narrows the ground state's gap by 0.04 eV. Unless it is said below, a deep level stays put while those edges move, so its depth changes by that edge's shift.", "The remaining notes are on the crystal's structure and ground state.", "r²SCAN puts Cu's and Ag's filled d levels too high, so such a compound's gap is typically 0.6 to 1.1 eV too narrow, and can close."], "caution": "Some of these results are doubtful; see the notes after them.", "structure": {"cell": {"a": 13.302, "b": 7.603, "c": 7.71}, "sites": [["La", "4a", 0, 0, 0], ["La", "4b", 0.25, 0.1372, 0.387], ["Cu", "4a", 0, 0, 0.5357], ["Sb", "4b", 0.25, 0.6766, 0.2217], ["S", "4b", 0.25, 0.5111, 0.4994], ["S", "8c", 0.1019, 0.6574, 0.8327], ["S", "8c", 0.1044, 0.1815, 0.6717]], "relaxed_in": "r²SCAN", "starting_structure": "a calculated one from the Materials Project"}, "values": {"stable_charges": null, "transition_levels": null, "formation_energy_with_fermi_level_at_valence_band_top_eV": null, "formation_energy_with_fermi_level_in_mid_gap_eV": null}, "ground_state": {"method": "r²SCAN", "program": "our DFT code", "energy_above_hull_meV_per_atom": 2, "magnetic_order": "none"}, "notes_on_the_results": {"notes": ["The defect's levels aren't settled, since the perfect crystal itself gains by the distortion that the defect sets off.", "What follows is what came out all the same, and none of it is settled. Started from the distortion around one of the defect's states, the perfect supercell falls by 0.13 eV in PBEsol, and each state's energy may hold a gain of that kind. As the Fermi level rises through the gap, the defect's charge goes from +2 to 0. (+2/0) lies 1.20 eV above the valence-band top and 1.19 eV below the conduction-band bottom. It takes more than one electron at once (negative U), and there the charge +1 lies 0.30 eV higher.", "At a charge of +2, its 2 nearest Sb (at first 2.48 to 2.93 Å away) move by 0.2 to 0.5 Å outwards, and its nearest La (at first 2.97 Å away) moves about 0.1 Å outwards. At a charge of 0, its 2 nearest Sb (at first 2.48 to 2.93 Å away) move by up to 0.1 Å outwards and 0.6 Å inwards, and its nearest La (at first 2.97 Å away) moves about 0.1 Å outwards.", "Formation energy, not settled: 0.99 eV with the Fermi level in mid-gap (−1.40 eV at the valence-band top and 1.00 eV at the conduction-band bottom), under the conditions of growth that favour the defect most, with a chemical potential, counted from the element at 0 K, of −0.51 eV for S, in equilibrium with elemental Sb, solid La₂S₃ from the Materials Project and solid Cu₉Sb₄S₁₂ (structure by analogy). Where the energy is below zero, the defect would form until it had moved the Fermi level. These energies put the crystal 2 meV per atom above its competing phases of other formulas, which is within the functional's error, so it is taken as level with them, which narrows the chemical potentials' range or fixes them.", "At a charge of +1 the defect can capture an electron from the conduction-band bottom, which frees 1.49 eV. Its luminescence isn't settled, since its levels aren't, so these numbers are only for information. The atoms then move, by 9.9 amu^½ Å in mass-weighted distance, and give 0.57 eV to phonons, so the emission peaks at 0.92 eV. Of that relaxation, 0.15 eV is the correction for the cell's size, mostly for the ions' polarisation beyond it. The motion and its forces are only those within the cell. By the forces that set off that motion, the phonons' mean energy is 17 meV, and so the Huang–Rhys factor is 33. That makes the band 0.24 eV wide at half its height in the cold, and 0.41 eV at 300 K. The two states' parabolas cross 0.37 eV up, which is the classical barrier to capture without light. Any error in HSE06's gap passes into these energies. This capture is at the level (+1/0), 0.90 eV above the valence-band top and 1.49 eV below the conduction-band bottom. That isn't among the levels above, since the state at a charge of +1 misses being stable by 0.30 eV where it comes nearest. In that state, with one unpaired electron and 51% of the atoms' spin on one Sb, its 2 nearest Sb (at first 2.48 to 2.93 Å away) move by up to 0.2 Å outwards and 0.3 Å inwards, and its nearest La (at first 2.97 Å away) moves about 0.1 Å outwards.", "Much of the conduction-band bottom lies on La, whose 4f levels r²SCAN misplaces, so the defect's levels are less sure than usual. No run was made at a negative charge, since the search stops where PBEsol shows no level of the defect's own for more electrons, so such a state isn't ruled out."]}, "run_times": {"this_property": ["Our DFT code, r²SCAN single point (18 atoms, 3×3×3 k-mesh): 15 s on 4 vCPUs (AMD EPYC).", "Our DFT code, HSE06 single point with band energies (18 atoms, 3×3×3 k-mesh, bands at 4 k-points): 3.1 min on 16 vCPUs (AMD EPYC).", "Our DFT code, r²SCAN single point with band energies (18 atoms, 4×4×4 k-mesh, bands at 4 k-points): 31 s on 4 vCPUs (AMD EPYC).", "Our DFT code, r²SCAN DFPT Γ-point phonons, permittivity and Born charges with their ground state (18 atoms, 36 k-points, further k-points of its own for the field's response): 92 s on 16 vCPUs (AMD EPYC).", "Our DFT code, r²SCAN DFPT Γ-point phonons with their ground state (18 atoms, 144 k-points): 2.6 min on 16 vCPUs (AMD EPYC).", "pydefect, finite-size charge corrections, 9 runs: 2 to 3 s each on 4 vCPUs, summing to 23 s.", "Its runs, timed or not, include those on the perfect crystal, and any on an element, but not those behind its hull of competing phases."]}}